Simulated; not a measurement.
{"formula": "Fe3NiRh2", "space_group": "Cmmm", "property": "magnetic ground state among collinear orders", "method": {"name": "r²SCAN", "program": "dft", "known_error": "On metals of V to Ni other than oxides and halides in our tests, it told rightly whether a magnet has a net moment or is an antiferromagnet in 82 of 96, made strong magnets' net moments 14% too large on average, and gave moments to 13 of 22 that have no magnetic order. Its competing phases and elements may have used any of our builds. Put on one zero, their energies agreed within 0.13 meV per atom in nine of ten, but about one magnetic run in fifty ended in another state."}, "notes": ["The moments are spins alone, and a site's is that within a sphere whose radius is about 0.4 of its atom's shortest bond.", "A label such as Fe1 counts that element's sites, in the structure's order.", "Moments that are too large can reverse the polarisation's sign, as they do in iron.", "r²SCAN puts the magnetic metals Cr, Fe and Co too low in energy beside many of their compounds, so one that has been made can seem unstable, most of all where that element is among its competing phases.", "In our tests r²SCAN made most magnetic metals' net moments too large, a few by over half. A weak moment can be several times too large, and even a large one may not be real."], "caution": "Some of these results are doubtful; see the notes after them.", "structure": {"cell": {"a": 4.031, "b": 12.085, "c": 6.325}, "sites": [["Fe", "4k", 0, 0, 0.247], ["Fe", "8n", 0, 0.3303, 0.2434], ["Ni", "4i", 0, 0.1689, 0], ["Rh", "2b", 0.5, 0, 0], ["Rh", "2c", 0.5, 0, 0.5], ["Rh", "4j", 0, 0.1665, 0.5]], "relaxed_in": "r²SCAN", "starting_structure": "a calculated one from the Alexandria database"}, "values": {"magnetic_order": "ferromagnetic", "kind_of_order_is_decided_in_this_method": true, "net_moment_μB_per_formula_unit": 12.47, "magnetisation_T": 1.89, "site_moments_μB": {"Fe1": 3.35, "Fe2": 3.3, "Ni": 0.92, "Rh1": 1.03, "Rh2": 1.01, "Rh3": 0.96}, "spin_polarisation_at_fermi_level_percent": -75, "list_of_orders": [{"order": "parallel spins", "energy_meV_per_magnetic_atom": 0}, {"order": "spins opposed in half of the Fe2–Fe2 pairs at 2.79 Å, none at 3.10 Å, none of the Fe1–Fe1 pairs at 3.22 Å and all of the Fe1–Fe2 pairs at 3.98 Å", "energy_meV_per_magnetic_atom": 39}, {"order": "spins opposed in 1/4 of the Fe2–Fe2 pairs at 2.79 Å, none at 3.10 Å, none of the Fe1–Fe1 pairs at 3.22 Å and half of the Fe1–Fe2 pairs at 3.98 Å", "energy_meV_per_magnetic_atom": 45}, {"order": "spins opposed in all of the Fe2–Fe2 pairs at 2.79 Å, all at 3.10 Å, all of the Fe1–Fe1 pairs at 3.22 Å and none of the Fe1–Fe2 pairs at 3.98 Å", "energy_meV_per_magnetic_atom": 58}]}, "ground_state": {"method": "r²SCAN", "program": "dft", "energy_above_hull_meV_per_atom": 79}, "notes_on_the_results": {"notes": ["By their coarse meshes of k-points, the list's energies can be several meV off.", "The polarisation is averaged over about 0.1 eV, and is negative since it favours the minority spin.", "The crystal's relaxation moved far from the starting structure.", "This is the lowest state found from 33 collinear starts. The list's distances and energies, per Fe or Ni atom, are from rougher runs with fewer k-points, on the structure relaxed from parallel spins. With the two compared states relaxed and with the full k-points, the best other state of this shape lies 31 meV per Fe or Ni atom higher. The list leaves out further states, from +52 up.", "The ground state leaves out spin–orbit coupling, which is strong on Rh, and can change or remove the moments, and with them the order and any gap."]}}